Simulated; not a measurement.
{"formula": "Mn3OF5", "space_group": "Cm", "property": "electric field gradients and quadrupole couplings", "method": {"name": "r²SCAN+U (U = 1.7 eV on Mn)", "program": "dft", "known_error": "In our tests on 74 crystals, none a known magnet or with a U, 83 quadrupole couplings lay typically 10% from the measured ones, but small ones can be far off, and in four salts with nearly degenerate d orbitals Fe's Mössbauer splittings were mostly 1.6 to 3 times too large."}, "notes": ["The gradients are for atoms at rest. Vzz is the tensor's principal value of largest size. A coupling is the size of eQVzz/h, for the isotope's tabulated quadrupole moment Q (Stone, IAEA, INDC(NDS)-0833, 2021). A site's number counts its element's sites in the structure's order.", "The gradients are those of the magnetic state, whose order, uneven filling of the orbitals or slight distortion can give a site a gradient or an asymmetry that the structure's symmetry forbids. Where it makes a site's atoms differ, the largest is given. An NQR line leaves out the hyperfine field of that order, which would split it.", "The remaining notes are on the crystal's structure and ground state.", "In our tests on five chlorides and bromides, the gap in r²SCAN with a U was up to 1.5 eV too narrow. We have tested no fluoride, whose gap may be several eV too narrow.", "r²SCAN+U can choose the wrong magnetic order, or give one to a crystal that really has none."], "caution": "Some of these results are doubtful; see the notes after them.", "structure": {"cell": {"a": 9.293, "b": 6.934, "c": 7.376, "beta": 109.97}, "sites": [["Mn", "2a", 0, 0, 0], ["Mn", "2a", 0.0032, 0, 0.5181], ["Mn", "2a", 0.3186, 0, 0.8566], ["Mn", "2a", 0.3339, 0, 0.3304], ["Mn", "2a", 0.6484, 0, 0.1849], ["Mn", "2a", 0.6586, 0, 0.6817], ["O", "2a", 0.1131, 0, 0.8098], ["O", "2a", 0.4148, 0, 0.1358], ["F", "2a", 0.2515, 0, 0.5482], ["F", "2a", 0.5391, 0, 0.8742], ["F", "2a", 0.7689, 0, 0.4809], ["F", "2a", 0.8888, 0, 0.209], ["F", "4b", 0.1644, 0.1946, 0.1935], ["F", "4b", 0.3284, 0.304, 0.8388], ["F", "4b", 0.4954, 0.1932, 0.4941]], "relaxed_in": "r²SCAN+U (U = 1.7 eV on Mn)", "starting_structure": "a calculated one from the Materials Project"}, "values": {"sites": {"Mn1": {"Vzz_1e21_V_per_m2": -4.08, "asymmetry": 0.52, "Vzz_axis": "along its bonds to F and O", "isotope": "55Mn", "quadrupole_coupling_size_MHz": 32.6, "highest_NQR_line_MHz": 9.34}, "Mn2": {"Vzz_1e21_V_per_m2": -4.55, "asymmetry": 0.81, "Vzz_axis": "at 18° to its shortest bond (to O)", "isotope": "55Mn", "quadrupole_coupling_size_MHz": 36.3, "highest_NQR_line_MHz": 9.9}, "Mn3": {"Vzz_1e21_V_per_m2": 3.37, "asymmetry": 0.9, "Vzz_axis": "at 31° to its shortest bond (to O)", "isotope": "55Mn", "quadrupole_coupling_size_MHz": 26.9, "highest_NQR_line_MHz": 7.22}, "Mn4": {"Vzz_1e21_V_per_m2": 2.72, "asymmetry": 0.24, "Vzz_axis": "along its bonds to F and O", "isotope": "55Mn", "quadrupole_coupling_size_MHz": 21.7, "highest_NQR_line_MHz": 6.45}, "Mn5": {"Vzz_1e21_V_per_m2": -2.97, "asymmetry": 0.87, "Vzz_axis": "at 24° to its shortest bond (to O)", "isotope": "55Mn", "quadrupole_coupling_size_MHz": 23.7, "highest_NQR_line_MHz": 6.41}, "Mn6": {"Vzz_1e21_V_per_m2": 2.47, "asymmetry": 0.48, "Vzz_axis": "along b", "isotope": "55Mn", "quadrupole_coupling_size_MHz": 19.7, "highest_NQR_line_MHz": 5.67}, "O1": {"Vzz_1e21_V_per_m2": 9.41, "asymmetry": 0.78, "isotope": "17O", "quadrupole_coupling_size_MHz": 5.82, "highest_NQR_line_MHz": 1.6}, "O2": {"Vzz_1e21_V_per_m2": -9.95, "asymmetry": 0.81, "isotope": "17O", "quadrupole_coupling_size_MHz": 6.16, "highest_NQR_line_MHz": 1.68}, "F1": {"Vzz_1e21_V_per_m2": 8.17, "asymmetry": 0.86}, "F2": {"Vzz_1e21_V_per_m2": -6.67, "asymmetry": 0.75}, "F3": {"Vzz_1e21_V_per_m2": -5.86, "asymmetry": 0.19}, "F4": {"Vzz_1e21_V_per_m2": -6.53, "asymmetry": 0.22}, "F5": {"Vzz_1e21_V_per_m2": -6.74, "asymmetry": 0.76}, "F6": {"Vzz_1e21_V_per_m2": -6.2, "asymmetry": 0.54}, "F7": {"Vzz_1e21_V_per_m2": -6.62, "asymmetry": 0.6}}}, "ground_state": {"method": "r²SCAN+U", "program": "dft", "energy_above_hull_meV_per_atom": 45, "magnetic_order": "ferrimagnetic"}, "notes_on_the_results": {"notes": ["By Löwdin's projections, Mn1's d orbitals hold 5.16 electrons, and dxy + dx²−y² − (dxz + dyz)/2 − dz² is +0.01, with z along the axis of Vzz; Mn2's d orbitals hold 5.15 electrons, and dxy + dx²−y² − (dxz + dyz)/2 − dz² is 0.00, with z along the axis of Vzz; Mn3's d orbitals hold 5.00 electrons, and dxy + dx²−y² − (dxz + dyz)/2 − dz² is +0.24, with z along the axis of Vzz. These counts move charge from anions to cations, so they compare only between sites with like neighbours, and to about 0.03 electron. A positive imbalance makes Vzz more positive, but uneven p orbitals, which aren't counted, often outweigh it.", "Where the asymmetry is near 1, Vzz's sign and axis say little.", "The remaining notes are on the crystal's structure and ground state.", "Another structure of this formula, one from the Materials Project in space group C2/m, lies 24 meV per atom below the crystal.", "The electrons with a U may settle in several states, and this is the lowest that a search found in this cell."]}, "run_times": {"this_property": ["r²SCAN+U single point with electric field gradients (18 atoms, 192 k-points, spin-polarised): 1.7 min on 16 vCPUs (Intel Xeon).", "r²SCAN+U single point (18 atoms, 192 k-points, spin-polarised): 4.0 min on 16 vCPUs (Intel Xeon).", "Together these used 92 vCPU-minutes."]}}